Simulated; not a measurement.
{"step": "Ti(CH3)Cl3* + SiCl3* → Ti(CH3)Cl2* + SiCl4*", "face": "Ti₅Si₃(0001)", "about": "Part of a network of reactions for the thermal atomic layer deposition of Ti5Si3 on itself. The slab was cut from the crystal at rev-vdW-DF2's lattice (a = 7.444, c = 5.105 Å), and is 7.7 Å thick, with its lowest 53% of atoms held and Si and Ti outermost. In rev-vdW-DF2 it had the lowest surface energy of 13 endings of 3 low-index faces that aren't polar, each in its smallest cell, at chemical potentials midway between those of the film's equilibria with its two neighbouring solids. It's a magnet in rev-vdW-DF2, with up to 0.3 μB on an atom, and the learned potentials that proposed its structures take no spin. In rev-vdW-DF2's tests of this slab with Cl, CO and an adatom, a finer k-mesh than the energies' moved an energy of adsorption by up to 0.005 eV (0.2%), and more held layers by 0.08 eV (3.8%), where the percentages are of those energies' mean size. The moments lie in the slab's held underside, and the calculated crystal has none. They vary by a few μB a cell with the method and the k-mesh, at little cost in energy. r²SCAN+rVV10 would make the clean slab a stronger magnet, and 10 meV an atom lower than without spin, but that state isn't used.", "method": "Plane-wave PAW DFT in our DFT code. rev-vdW-DF2 made the structures and vibrations, from starts that learned potentials proposed, and r²SCAN+rVV10, optB88-vdW and RPBE are single points on those structures. optB88-vdW is close kin to rev-vdW-DF2, so their agreement shows little, and RPBE has no dispersion, so it binds large fragments too weakly. A star marks what is adsorbed. Each fragment is alone in its cell on a clean face, where a film that grows is crowded and rough. Energies are electronic, with no zero-point energy unless they say so. The slab is Ti54Si36, with its lowest 48 atoms held, in a cell of 1.44 nm² by 27.5 Å, with a dipole correction. Its k-mesh is 2×2 shifted for structures and 3×3 shifted for energies, which are extrapolated from a Gaussian smearing of 0.2 eV. Each energy had a search for lower electronic states. rev-vdW-DF2's also tested for a magnet, and the other methods have spin only where it found one. Wavenumbers are with the slab held still, so by the reduced mass the stretch of a bond to one of its atoms is too low, by up to about half where that atom is much the lighter. Reactants and products are each at their lowest found, and apart, from runs that aren't among those timed here. For a metal complex that any cycle doses, a whole silane, H2, O2, O3 and N2O, that is only among the forms in which it lands from the gas. Atoms count as bonded within 1.22 times the sum of their covalent radii plus 0.1 Å, and hollows of different stacking aren't told apart.", "search": "The learned potential PET-MAD began 36 scans and 80 guesses with the bonds half made, and refined the lowest. Another learned potential climbed from 32 copies of the lowest tops. DFT tried 1 of the lowest paths, and a lower one may exist. Moves between sites and conformers are taken to be faster than the step. One calculator jumped between all these structures, which is the likely cause of any warning on its trajectory's energy.", "known_errors": ["Against 15 barriers of small molecules on Ru, Rh, Ir and NiAl, derived from measurements (three are those of functionals that match molecular beams, one of them RPBE), the mean absolute error was 0.41 eV (46% of the mean size) in rev-vdW-DF2, 0.50 (55%) in r²SCAN+rVV10, 0.35 (39%) in optB88-vdW and 0.16 (18%) in RPBE. On average rev-vdW-DF2 put the 7 from the gas 0.56 eV (77%) too low, the 5 splittings on the surface 0.29 eV (31%) too low and the 3 recombinations 0.28 eV (22%) too high. In rev-vdW-DF2, 29 differences between them of over 0.2 eV (0.87 on average) were 58% off, and 86% had the right sign. So rev-vdW-DF2 missed our pass mark (0.2 eV and 25%, with differences under 50% off and 85% right in sign). RPBE met it. Trends between faces are barely tested. No measured case had a halogen, a precursor or a large ligand, or was on Mo or a silicide.", "In all 26 whole reactions that were checked against tabulated enthalpies (of metal halides, carbonyls and RuO₄), all four methods put the way from the gaseous precursor to the film too far uphill, by a mean 1.6 to 1.9 eV a molecule (47% to 57% of the mean size). Their spread doesn't show this error, and how it's shared among the steps is unknown.", "A random 162 steps were searched again on PET-MAD alone, about three times as hard and from another seed. In rev-vdW-DF2 its top was over 0.1 eV lower (about 14% of a typical barrier) in 24, and that much higher in 11. Only 10 of the lower ones were converged saddles that lead to the products, and those were at most 0.5 eV lower.", "As a test of the program alone, VASP made r²SCAN+rVV10 single points on the same structures for 1099 steps of smaller fragments without spin. Its barriers differed from our DFT code's by a mean 0.004 eV (0.6% of their mean size), and by at most 0.03."], "outcome": "On the lowest proposed path DFT couldn't converge this step's saddle, so the barrier is only an estimate, which may be too high or too low. The top is no stationary point: DFT relaxed it with its reacting coordinates held where PET-MAD's path was highest, and with springs on any other bond within the adsorbate that was about to part. Its distances from the slab were held too, as a first relaxation slid away from that point or was otherwise unsound. ", "reaction_energy_eV": {"rev-vdW-DF2": 0.55, "r²SCAN+rVV10": 0.64, "optB88-vdW": 0.56, "RPBE": 0.57, "range": "0.09 eV, 16% of their mean size (0.09 eV without RPBE)", "signs": "agree"}, "in_rev-vdW-DF2": {"apart": {"Ti(CH3)Cl3*": "Ti to 3 Si and 4 Ti; Cl to 1 Ti (×3)", "SiCl3*": "Cl to 1 Ti (×3); Si to 3 Ti", "Ti(CH3)Cl2*": "Ti to 3 Si and 4 Ti; C to 1 Ti; Cl to 1 Ti (×2)", "SiCl4*": "Cl to 1 Ti (×3); Si to 3 Ti"}, "at_the_top": {"bonds_to_the_slab_Å": {"Ti1–Si(s)": [2.6, 3.02], "Ti1–Ti(s)": [2.92, 3.02, 3.25], "C2–Ti(s)": [2.1], "H4–Ti(s)": [1.98], "Cl7–Ti(s)": [2.47], "Cl8–Ti(s)": [2.35], "Cl12–Ti(s)": [2.75]}, "own_bonds_Å": {"Ti1–C2": 2.45, "C2–H4": 1.17, "Ti1–Cl6": 2.32, "Ti1–Cl7": 2.43, "Ti1–Cl8": 2.54, "Cl9–Si10": 2.12, "Si10–Cl11": 2.16, "Si10–Cl12": 2.59}, "bader_charge_e": -1.35, "bader_charges_e": {"Ti1": 1.54, "C2": -0.55, "Cl6": -0.54, "Cl7": -0.63, "Cl8": -0.61, "Cl9": -0.71, "Si10": 1.5, "Cl11": -0.72, "Cl12": -0.64}, "work_function_eV": {"clean": 4.54, "with_it": 5.8}, "d_band_centre_of_the_bonded_atoms_when_clean_eV": 1.0, "moment_of_the_cell_μB": {"clean": 2.07, "with_it": 1.59}, "largest_move_of_a_slab_atom_Å": 0.3, "wavenumbers_cm-1": "105i 17i 22 34 36 47 54 73 83 85 92 102 117 138 161 170 183 184 196 215 250 265 285 317 334 403 455 461 530 724 1134 1295 1382 2249 2884 3027"}}, "doubts": ["Some of these results are doubtful; see the notes after them."], "notes_on_the_results": {"doubts": ["Ti(CH3)Cl3* has no spin in r²SCAN+rVV10, which would make the slab a stronger magnet. Its energy includes rev-vdW-DF2's change with spin less the clean slab's, of -0.03 eV.", "Ti(CH3)Cl3* had the program's warning on its electronic state: unconfirmed state.", "SiCl3* has no spin in r²SCAN+rVV10, which would make the slab a stronger magnet. Its energy includes rev-vdW-DF2's change with spin less the clean slab's, of -0.01 eV.", "SiCl3* had the program's warning on its electronic state: unconfirmed state.", "Ti(CH3)Cl2* has no spin in r²SCAN+rVV10, which would make the slab a stronger magnet. Its energy includes rev-vdW-DF2's change with spin less the clean slab's, of -0.03 eV.", "Ti(CH3)Cl2* had the program's warning on its electronic state: unconfirmed state.", "SiCl4* has no spin in r²SCAN+rVV10, which would make the slab a stronger magnet. Its energy includes rev-vdW-DF2's change with spin less the clean slab's, of -0.02 eV.", "SiCl4* had the program's warning on its electronic state: unconfirmed state.", "The top has no spin in r²SCAN+rVV10, which would make the slab a stronger magnet. Its energy includes rev-vdW-DF2's change with spin less the clean slab's, of -0.01 eV.", "The top had the program's warning on its electronic state: unconfirmed state."]}, "run_times": ["a search for a fragment's poses with the learned potential PET-MAD (98 atoms): 937 s on 16 vCPUs (Intel Xeon).", "a search for a step's saddles with the learned potential PET-MAD (102 atoms): 3,732 s on 16 vCPUs (Intel Xeon).", "rev-vdW-DF2 search for a saddle and its ends in our DFT code, with the learned potential PET-MAD choosing the steps, 2 runs (102 atoms): 3,756 to 20,929 s each on 16 vCPUs (AMD EPYC, Intel Xeon).", "rev-vdW-DF2 relaxation of a slab in our DFT code (90 atoms): 360 s on 16 vCPUs (AMD EPYC).", "rev-vdW-DF2 single point on a slab in our DFT code, with a search for lower electronic states, 4 runs (90 to 102 atoms): 47 to 3,225 s each on 16 vCPUs (AMD EPYC).", "r²SCAN+rVV10 single point on a slab in our DFT code, with a search for lower electronic states, 2 runs (90 to 102 atoms): 168 to 265 s each on 16 vCPUs (AMD EPYC).", "optB88-vdW single point on a slab in our DFT code, with a search for lower electronic states (90 atoms): 2,312 s on 16 vCPUs (Intel Xeon).", "RPBE single point on a slab in our DFT code, with a search for lower electronic states (90 atoms): 973 s on 16 vCPUs (AMD EPYC).", "searches for saddles and their ends with a learned potential, and not DFT (102 atoms): 71 s on one shared H100.", "rev-vdW-DF2 relaxation of a held top in our DFT code, with the learned potential PET-MAD choosing the steps (102 atoms): 1,066 s on 16 vCPUs (Intel Xeon).", "rev-vdW-DF2 single point on a slab in our DFT code, with a search for lower electronic states (102 atoms): 955 s on 32 vCPUs (AMD EPYC).", "optB88-vdW single point on a slab in our DFT code, with a search for lower electronic states (102 atoms): 625 s on 32 vCPUs (AMD EPYC).", "RPBE single point on a slab in our DFT code, with a search for lower electronic states (102 atoms): 1,047 s on 32 vCPUs (AMD EPYC).", "rev-vdW-DF2 force constants of an adsorbate by finite differences in our DFT code, 2 runs (102 atoms): 1,312 to 1,819 s each on 16 vCPUs (AMD EPYC)."]}